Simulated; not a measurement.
{"formula": "SrB2S4", "space_group": "I4/m", "property": "refractive index and optical absorption", "method": {"name": "r²SCAN by independent particles, moved to HSE06's gap, without excitons, local fields, phonons or spin–orbit coupling", "program": "dft", "known_error": "In our tests on 54 crystals with direct gaps over 1.2 eV, it missed the refractive index measured below the gap by 3% on average, while Abbe numbers were about a quarter too high, and absorption near the edge was often only half the measured."}, "notes": ["The onsets share the error of HSE06's gap. In our tests on 150 semiconductors to which it gave 1 to 4 eV, HSE06 missed the measured gap by 0.3 eV on average, and was up to about 1 eV too narrow in ionic ones.", "Coordinates of k are in the reciprocal axes of the conventional cell.", "The remaining notes are on the crystal's structure and ground state.", "The gap in r²SCAN is typically 20 to 30% too narrow, by our tests."], "values": {"refractive_index_at_long_wavelengths": 2.2, "electronic_permittivity": 4.86, "refractive_index_at_589_nm": 2.28, "refractive_index_at_589_nm_by_polarisation": {"across c": 2.22, "along c": 2.39}, "birefringence_at_long_wavelengths": 0.147, "birefringence_at_589_nm": 0.165, "abbe_number": 23, "onset_of_direct_absorption_at_1_per_μm_eV": 4.01, "onset_above_band_gap_eV": 0.21, "onset_of_direct_absorption_at_10_per_μm_eV": 4.56, "direct_absorption_at_589_nm_per_μm": 0, "efficiency_of_an_ideal_solar_cell_0.5_μm_thick_by_direct_absorption_percent": 0.1}, "structure": {"cell": {"a": 7.329, "c": 5.105}, "sites": [["Sr", "2a", 0, 0, 0], ["B", "4d", 0, 0.5, 0.25], ["S", "8h", 0.158, 0.3805, 0]], "relaxed_in": "r²SCAN", "starting_structure": "a calculated one from the Alexandria database"}, "ground_state": {"method": "r²SCAN", "program": "dft", "energy_above_hull_meV_per_atom": 62, "magnetic_order": "none"}, "notes_on_the_results": {"notes": ["Every transition is moved up by 0.59 eV, which makes the least direct gap 3.84 eV, as in HSE06. The band gap in HSE06 is 3.80 eV, and without phonons nothing is absorbed between the two.", "The transition across r²SCAN's least direct gap, at a point near k = (0.46, 0.52, 0), is weak: its Kane energy 2|p|²/m is 0.31 eV, as a mean over polarisations (0.47 across c and 0.00 along c). The first transition at that point whose mean Kane energy is 1 eV or more lies 1.69 eV higher.", "Some polarisation reaches 1 per μm at 3.92 eV, and at 4.12 eV all of them do, a spread of 0.20 eV. By axis, it is first reached at 3.92 eV across c and 4.12 eV along c.", "Up to 11 eV, the mean ε₂, smoothed by 0.1 eV, has peaks of 6.7 at 5.9 eV and 9.3 at 8.5 eV.", "The remaining notes are on the crystal's structure and ground state.", "The crystal lies 62 meV per atom above another structure of this formula, a measured one (COD 4027828) in space group P2_1/c."]}, "run_times": {"this_property": ["HSE06 single point with band energies (7 atoms, 45 k-points, bands at 7 k-points): 4 s on 16 vCPUs (AMD EPYC).", "r²SCAN single point with independent-particle optics (7 atoms, 160 k-points, 80-point k-mesh for the optics, 53 bands, k·p interpolation between the k-points): 34 s on 4 vCPUs (Intel Xeon).", "r²SCAN single point with independent-particle optics (7 atoms, 160 k-points, 1 k-point for the optics, 19 empty bands): 11 s on 4 vCPUs (Intel Xeon).", "Together these used 4.1 vCPU-minutes."]}}